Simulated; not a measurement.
{"formula": "BaCuCrTe3", "space_group": "P2_1/m", "property": "relaxed structure and formation energy", "method": {"name": "r²SCAN+rVV10", "program": "dft"}, "notes": ["A learned potential took the relaxation's first steps, and DFT finished it. No distortion of lower symmetry was looked for, except any that an order of spins or orbitals brings, so the crystal may be unstable against one.", "The values with spin–orbit coupling rest on a further run, with no atom moved and the spins started along c. All the others leave it out.", "The hull is built from a list of measured and predicted phases of these elements, in the same method. Most of those were relaxed by a learned potential and then loosely by DFT, which in a few left the potential's cell as it was.", "In our tests the cohesive energies of 22 transition metals missed by 0.4 eV per atom on average, and a compound carries its elements' errors in proportion.", "A label such as Te1 counts that element's sites, in the structure's order.", "The formation energy is relative to bcc Ba, fcc Cu, antiferromagnetic bcc Cr and trigonal Te.", "Our list of phases has no other structure of this formula, so none was compared.", "Its gap is called direct or indirect in the zone of the magnetic cell, which is twice as large as the crystal's primitive cell and folds its bands.", "Its band edges weren't searched for again with spin–orbit coupling, so its gap with that may be too wide. Its two gaps alone don't show whether spin–orbit coupling has inverted the bands.", "r²SCAN+rVV10 can choose the wrong magnetic order, or give one to a crystal that really has none."], "caution": "Some of these results are doubtful; see the notes after them.", "values": {"formation_energy_eV_per_atom": -0.891, "energy_above_hull_meV_per_atom": 42, "cohesive_energy_eV_per_atom": 3.83, "band_gap_eV": 0.18, "gap_is_direct": true, "least_direct_gap_eV": 0.18, "density_g_per_cm3": 6.25, "volume_Å3_per_atom": 28.15, "magnetic_order": "antiferromagnetic", "kind_of_order_is_decided_in_this_method": false, "net_moment_μB_per_formula_unit": 0.0, "formation_energy_with_spin_orbit_eV_per_atom": -0.883, "band_gap_with_spin_orbit_eV": 0.1, "dimensions_of_bonding": 3, "is_polar": false, "nearest_neighbours_Å": {"Cu–Te": 2.62, "Cr–Te": 2.74, "Ba–Te": 3.44}, "neighbours": {"Ba": "7 Te at 3.44 to 3.67 Å and 1 Cu at 3.52 Å", "Cu": "4 Te (1 at 2.62, 2 at 2.67 and 1 at 2.69 Å) and 2 Cu at 2.65 Å [CuTe₄, with angles of 98, 105, 111 and 120°]", "Cr": "6 Te at 2.74 to 2.80 Å [CrTe₆ octahedron, angles 81 to 99°]", "Te1": "1 Cu at 2.69 Å, 2 Cr at 2.80 Å and 3 Ba (2 at 3.45 and 1 at 3.67 Å)", "Te2": "3 Cr (1 at 2.74 and 2 at 2.78 Å) and 2 Ba at 3.48 Å", "Te3": "3 Cu (1 at 2.62 and 2 at 2.67 Å), 1 Cr at 2.77 Å and 2 Ba at 3.44 Å"}, "shortest_distances_of_other_pairs_Å": {"Cu–Cr": 3.65}, "lowest_mixture_of_other_formulas": [{"formula": "CuCr2Te4", "space_group": "Fd-3m", "share_of_atoms": 0.583, "formation_energy_eV_per_atom": -0.391, "structure_is_from": "the Materials Project"}, {"formula": "BaTe", "space_group": "Fm-3m", "share_of_atoms": 0.333, "formation_energy_eV_per_atom": -2.114, "structure_is_from": "the Materials Project"}, {"formula": "Cu", "share_of_atoms": 0.083}], "energy_above_that_mixture_meV_per_atom": 42}, "structure": {"cell": {"a": 8.622, "b": 4.24, "c": 9.61, "beta": 105.93}, "sites": [["Ba", "2e", 0.1991, 0.25, 0.2606], ["Cu", "2e", 0.0665, 0.25, 0.5759], ["Cr", "2e", 0.6689, 0.25, 0.1496], ["Te", "2e", 0.1242, 0.25, 0.8657], ["Te", "2e", 0.5417, 0.25, 0.8551], ["Te", "2e", 0.7553, 0.25, 0.449]], "relaxed_in": "r²SCAN+rVV10", "before_relaxation": {"source": "a calculated one from the Alexandria database", "space_group": "P2_1/m", "cell": {"a": 8.707, "b": 4.274, "c": 9.705, "beta": 105.93}, "sites": [["Ba", "2e", 0.1963, 0.25, 0.2601], ["Cu", "2e", 0.0673, 0.25, 0.5773], ["Cr", "2e", 0.6679, 0.25, 0.15], ["Te", "2e", 0.1281, 0.25, 0.8667], ["Te", "2e", 0.5411, 0.25, 0.8578], ["Te", "2e", 0.7551, 0.25, 0.4478]]}}, "notes_on_the_results": {"notes": ["Through its 7 Te, Ba shares faces with 2 Ba, edges with 2 Ba, 3 Cu and 4 Cr, and corners with 3 Cu and 6 Cr. Through its 4 Te, Cu shares edges with 3 Ba, 2 Cu and 2 Cr, and corners with 3 Ba, 2 Cu (Cu–Te–Cu 105°) and 1 Cr. Through its 6 Te, Cr shares edges with 4 Ba, 2 Cu and 4 Cr, and corners with 6 Ba and 1 Cu.", "The magnetic order is undecided, since the lowest states are too close to rank with confidence.", "Calculated moments can open a gap as narrow as this crystal's in one that is really a metal, as r²SCAN's do in TaSe₂, though a real gap may also be wider."], "on_the_method": {"known_error": "On compounds with a large volume per atom in our tests, it missed measured formation enthalpies by 0.06 eV per atom and volumes by 1.7% on average. Its competing phases and elements may have used any of our builds. Put on one zero, their energies agreed within 0.13 meV per atom in nine of ten, but about one magnetic run in fifty ended in another state."}}, "run_times": {"relaxation_and_ground_state": ["The learned potential PET-OMat, first guess at the structure, which DFT may not use (12 atoms): 9 s on 4 vCPUs (AMD EPYC).", "r²SCAN+rVV10 single point (12 atoms, 32 k-points, spin-polarised): 27 s on 4 vCPUs (AMD EPYC).", "r²SCAN+rVV10 single point, 17 runs (spin-polarised): from 11 s (12 atoms, 120 k-points, light settings) to 79 s (48 atoms, 28 k-points, light settings) on 16 vCPUs, summing to 7.6 min.", "r²SCAN+rVV10 relaxation, 2 runs (12 atoms, spin-polarised): 20 s (120 k-points, 2 steps) and 23 s (60 k-points, 5 steps) on 16 vCPUs (AMD EPYC).", "r²SCAN+rVV10 single point with band energies, 3 runs (24 atoms, spin-polarised): from 23 s (18 k-points, bands at 14 k-points) to 1.9 min (140 k-points, bands at 70 k-points) on 16 vCPUs (AMD EPYC), summing to 3.4 min.", "r²SCAN+rVV10+SOC single point with band energies (24 atoms, 18 k-points, bands at 14 k-points): 86 s on 16 vCPUs (AMD EPYC).", "Together these used 3.5 vCPU-hours."]}}